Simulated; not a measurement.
{"formula": "Rb3K3PuBr8", "space_group": "R-3m", "property": "magnetic ordering temperature, exchange couplings and magnons", "method": {"name": "r²SCAN+U (U = 1 eV on Pu) fit to collinear orders' energies, with a classical Monte Carlo", "program": "The DFT code and UppASD 6.0.2", "known_error": "Our tests had too few crystals with such spins to give its error."}, "notes": ["These values belong to the calculated collinear order, which may well not be the real one, and another order would have others.", "The couplings are from the energies of collinear orders, with the relaxed crystal held. 6 runs were made, in cells of up to 30 atoms. The k-meshes have 18 to 25 points.", "The Curie–Weiss temperature is much rougher than an ordering temperature, and can have the wrong sign where couplings compete.", "With the same couplings, quantum spins S would have mean-field and Curie–Weiss temperatures (S + 1)/S times as large as these classical ones.", "With a U the couplings and magnons may still be too strong. Classical spins order too low, which can hide that in the temperature.", "The remaining notes are on the crystal's structure and ground state.", "In our tests, r²SCAN+U put plutonium's dihalides, Pu₂Cl₅ and Pu₂Br₅ 40 to 110 meV per atom below mixtures of the metal and the trihalide. That is doubtful, since a study of the phase diagram of Pu and PuCl₃ found no lower chloride (Los Alamos report LADC-5728).", "The ground state's two gaps alone don't show whether spin–orbit coupling has inverted the bands.", "With spin–orbit coupling a gap in r²SCAN+U is usually too narrow, unless the bands are inverted, so it needn't be nearer the real one than the gap without.", "r²SCAN+U can choose the wrong magnetic order, or give one to a crystal that really has none."], "caution": "Some of these results are doubtful; see the notes after them.", "values": {"curie_temperature_K": null}, "structure": {"cell": {"a": 9.469, "c": 23.741}, "sites": [["Rb", "9d", 0.5, 0, 0.5], ["K", "9e", 0.5, 0, 0], ["Pu", "3a", 0, 0, 0], ["Br", "6c", 0, 0, 0.2543], ["Br", "18h", 0.1534, 0.8466, 0.0725]], "relaxed_in": "r²SCAN+U (U = 1 eV on Pu)", "starting_structure": "a calculated one from the Alexandria database"}, "ground_state": {"method": "r²SCAN+U", "program": "dft", "energy_above_hull_meV_per_atom": 0, "magnetic_order": "ferromagnetic", "kind_of_order_is_decided_in_this_method": false}, "notes_on_the_results": {"notes": ["Because of the f moments of Pu, none of the figures below is given as a value.", "They are fitted to E = −Σ J e·e over pairs of unit vectors, so a positive J favours parallel spins. There are 2 couplings, out to 9.6 Å, which take in those of longer bonds. The fit misses the energies by 0.00 meV per spin, where those energies span 0.19 meV per spin. The spins are Pu 6.0 μB, by the orders' net moments. Spin–orbit coupling is left out, and the functional describes the f moments of Pu badly, so what follows may be far from the truth.", "The chief couplings in meV, each with the first atom's number of such neighbours: Pu–Pu +0.03 (6 at 9.47 Å), +0.02 (6 at 9.62 Å).", "All of one atom's couplings add up to: Pu +0.29 meV.", "In the model this order is stable against every small turn, so no spiral, canting or other order lies lower.", "In a classical Monte Carlo (UppASD) it orders at 0.88 K, against 1.1 K in mean field. The order's stiffness depends on distant couplings, which stand in for all longer ones, so the Monte Carlo's figure is rough. The Curie–Weiss temperature is +1.1 K for these classical spins.", "Magnons, by UppASD's linear spin-wave theory without anisotropy: their band is 0.13 meV wide, and the stiffness D of ħω = Dq² is 1.4 meV Å², the geometric mean of three principal values that run from 1.2 to 1.6. That is an exchange stiffness A of 0.01 pJ/m. But the long waves depend too much on distant couplings for that to be given as a value.", "The remaining notes are on the crystal's structure and ground state.", "The lowest calculated mixture of competing phases rests on the fitted energy of Pu, with which that metal's compounds can be off by 1 eV for each of its atoms. Alloys and other metal-rich compounds of Pu are left out in r²SCAN+U, and one of them might lower the mixture.", "The ground state's moments on plutonium are the spins alone, without the orbital moments that spin–orbit coupling brings. The real moments on plutonium, and their order, may be quite different, or they may vanish.", "The magnetic order is undecided, since the lowest states are too close to rank with confidence. The spins lie 9.5 Å or more apart and hardly couple, so they would be paramagnetic at all but the lowest temperatures.", "The gap depends on the order: in r²SCAN+U and on the same k-points, another state, with opposed spins and no net moment, has a gap that is 0.05 eV wider."]}, "run_times": {"this_property": ["r²SCAN+U single point, 6 runs (30 atoms, spin-polarised): from 38 s to 1.7 min (both of those: 18 k-points) on 16 vCPUs (Intel Xeon), summing to 6.1 min.", "UppASD, classical Heisenberg Monte Carlo temperature scan with the model's ground state and spin waves (1 spin and 6 couplings per cell, supercells of some thousands of spins): 20 s on 16 vCPUs (AMD EPYC).", "Together these used 1.7 vCPU-hours."]}}